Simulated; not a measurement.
{"formula": "Ba2SrSeO6", "space_group": "Fm-3m", "property": "electronic permittivity and Born charges", "method": {"name": "HSE06 perturbation theory, with the ions held, on the structure from r²SCAN", "program": "dft", "known_error": "In our tests of HSE06 on 19 crystals without moments, the electronic permittivity was typically 2% from the measured one, and at worst 35% too low."}, "notes": ["The indices and the reflectance, at normal incidence, hold well below the gap and above the vibrations, and the polarisability is by Clausius and Mossotti's relation.", "Tensors have x along a and y in the plane of a and b, and a Born tensor is that of the atom at its site's listed position, with a row for each direction of the field.", "The structure's stability wasn't tested in HSE06.", "The remaining notes are on the crystal's structure and ground state.", "The gap in r²SCAN is typically 20 to 30% too narrow, by our tests."], "values": {"electronic_permittivity": 3.67, "refractive_index": 1.92, "principal_refractive_indices": [1.915, 1.915, 1.915], "birefringence": 0.0, "reflectance_below_the_gap": 0.099, "electronic_polarisability_Å3_per_formula_unit": 16.5, "electronic_permittivity_tensor": [[3.67, 0, 0], [0, 3.67, 0], [0, 0, 3.67]], "born_charges_e": [{"site": "Ba", "mean": 2.73}, {"site": "Sr", "mean": 2.86}, {"site": "Se", "mean": 4.94}, {"site": "O", "mean": -2.21, "tensor": [[-2.94, 0, 0], [0, -1.85, 0], [0, 0, -1.85]]}]}, "structure": {"cell": {"a": 8.379}, "sites": [["Ba", "8c", 0.25, 0.25, 0.25], ["Sr", "4a", 0, 0, 0], ["Se", "4b", 0.5, 0.5, 0.5], ["O", "24e", 0.2838, 0, 0]], "relaxed_in": "r²SCAN", "starting_structure": "a calculated one from the Materials Project"}, "ground_state": {"method": "r²SCAN", "program": "dft", "energy_above_hull_meV_per_atom": 0, "magnetic_order": "none"}, "run_times": {"this_property": ["HSE06 single point (10 atoms, 16 k-points): 14 s on 16 vCPUs (Intel Xeon).", "HSE06 DFPT permittivity and Born charges with their ground state (10 atoms, 16 k-points, further k-points of its own for the field's response): 29 s on 16 vCPUs (Intel Xeon).", "Together these used 11 vCPU-minutes."]}}